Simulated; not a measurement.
{"formula": "YbCuBi", "space_group": "P6_3mc", "property": "shifts of the vibrations at Γ with pressure", "method": {"name": "harmonic modes at Γ, from force constants by perturbation theory in r²SCAN, in cells with 2% less and more volume, with the shape and atoms relaxed", "program": "The DFT code, with our own scripts for the modes and their slopes", "known_error": "In our only test on a metal, Sb, the slope was nearly twice the measured one, while in 14 insulators without moments, half of 62 measured slopes, all under 10 cm⁻¹ per GPa, were met within 0.4."}, "notes": ["A Grüneisen parameter is −d ln ν/d ln V, and a slope is that times the frequency over the bulk modulus, both at zero pressure and 0 K.", "In our tests, two codes' Grüneisen parameters differed by up to 0.15 for lines above 170 cm⁻¹, and mostly by up to 0.4 for those from 90 to 150, and none under 90 was compared. For a line near 90 cm⁻¹ that pressure softens fast, they were −5.9 and −4.4.", "In our tests on 20 non-magnetic metals in r²SCAN, 1.5 times the k-points along each axis changed the highest line's Grüneisen parameter by 3% or less in 18, and by 10 and 14% in the other two.", "The k-points can move a metal's low modes far: in our tests a denser mesh raised one by half in one metal, and made a large imaginary one real in another.", "The vibrations are calculated without spin–orbit coupling, which can shift them with such heavy atoms.", "The remaining notes are on the crystal's structure and ground state.", "r²SCAN binds trivalent Yb too weakly, by about 0.6 eV for each Yb atom beyond its usual error, and divalent YbCl₂ by 0.4, in our tests against measurement."], "caution": "Some of these results are doubtful; see the notes after them.", "structure": {"cell": {"a": 4.609, "c": 7.54}, "sites": [["Yb", "2a", 0, 0, 0], ["Cu", "2b", "1/3", "2/3", 0.1768], ["Bi", "2b", "1/3", "2/3", 0.7681]], "relaxed_in": "r²SCAN", "starting_structure": "a calculated one from the Materials Project"}, "values": {"highest_mode_slope_cm-1_per_GPa": 4.5, "highest_mode_gruneisen_parameter": 1.7, "least_gruneisen_parameter_of_modes_from_50_cm-1": 1.1, "modes": [{"frequency_cm-1": 69, "symmetry": "E2", "allowed_in": "Raman", "gruneisen_parameter": 2.1, "slope_cm-1_per_GPa": 2.6, "kinetic_energy_and_motion": "Yb 43%, Bi 32%, Cu 25%"}, {"frequency_cm-1": 77, "symmetry": "B1", "allowed_in": "neither Raman nor infrared", "gruneisen_parameter": 4.1, "slope_cm-1_per_GPa": 5.6, "kinetic_energy_and_motion": "Cu 80%, Bi 20%; stretches Cu–Bi"}, {"frequency_cm-1": 79, "symmetry": "E2", "allowed_in": "Raman", "gruneisen_parameter": 1.7, "slope_cm-1_per_GPa": 2.4, "kinetic_energy_and_motion": "Yb 50%, Bi 47%"}, {"frequency_cm-1": 79, "symmetry": "A1", "allowed_in": "Raman and infrared", "gruneisen_parameter": 3.5, "slope_cm-1_per_GPa": 4.9, "kinetic_energy_and_motion": "Cu 86%; stretches Cu–Bi"}, {"frequency_cm-1": 92, "symmetry": "B1", "allowed_in": "neither Raman nor infrared", "gruneisen_parameter": 1.1, "slope_cm-1_per_GPa": 1.7, "kinetic_energy_and_motion": "Bi 79%, Cu 20%"}, {"frequency_cm-1": 94, "symmetry": "A1", "allowed_in": "Raman and infrared", "gruneisen_parameter": 2.0, "slope_cm-1_per_GPa": 3.4, "kinetic_energy_and_motion": "Yb 54%, Bi 46%"}, {"frequency_cm-1": 105, "symmetry": "E1", "allowed_in": "Raman and infrared", "gruneisen_parameter": 2.0, "slope_cm-1_per_GPa": 3.8, "kinetic_energy_and_motion": "Yb 61%, Bi 32%"}, {"frequency_cm-1": 105, "symmetry": "B1", "allowed_in": "neither Raman nor infrared", "gruneisen_parameter": 1.6, "slope_cm-1_per_GPa": 2.9, "kinetic_energy_and_motion": "Yb 99%"}, {"frequency_cm-1": 145, "symmetry": "E1", "allowed_in": "Raman and infrared", "gruneisen_parameter": 1.6, "slope_cm-1_per_GPa": 4.3, "kinetic_energy_and_motion": "Cu 79%, Bi 21%; stretches Cu–Bi"}, {"frequency_cm-1": 148, "symmetry": "E2", "allowed_in": "Raman", "gruneisen_parameter": 1.7, "slope_cm-1_per_GPa": 4.5, "kinetic_energy_and_motion": "Cu 73%, Bi 20%; stretches Cu–Bi"}], "bulk_modulus_GPa": 56, "percent_change_of_axes_for_1_percent_of_volume": {"a": 0.2, "c": 0.59}}, "ground_state": {"method": "r²SCAN", "program": "dft", "energy_above_hull_meV_per_atom": 58, "magnetic_order": "none"}, "notes_on_the_results": {"notes": ["If it's really a metal, free electrons largely hide the infrared lines.", "A separate calculation of its harmonic spectrum, by frozen waves, found no imaginary mode at its own wavevectors.", "The remaining notes are on the crystal's structure and ground state.", "Learned potentials relaxed some other structures of this formula and put them higher, and DFT didn't calculate them, so one may still be lower.", "r²SCAN puts ytterbium's filled 4f states too high, which often closes a gap. In that functional the crystal's electrons nearly fill whole bands, so the real one may well be a semiconductor.", "Spin–orbit coupling takes the ground state's density of states at the Fermi level from 0.18 to 1.28 per eV per atom. So large a change may come from a sharp peak, and is then unreliable."]}, "run_times": {"this_property": ["r²SCAN relaxation in a fixed cell, 7 runs (6 atoms, 847 k-points): from 10 s (1 step) to 25 s (4 steps) on 16 vCPUs (Intel Xeon), summing to 2.1 min.", "r²SCAN DFPT Γ-point phonons with their ground state, 3 runs (6 atoms, 847 k-points): 3.5 to 11 min each on 16 vCPUs, summing to 18 min.", "Together these used 5.3 vCPU-hours."]}}